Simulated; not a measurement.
{"material": "amorphous Sb₅₇In₈Te₃₅", "family": "selector and phase-change alloys", "design": {"base": "Sb", "second": "Te", "second_percent": 35, "third": "In", "third_percent": 8, "fourth": null, "fourth_percent": 0}, "nominal_atomic_percent": {"In": 8.0, "Sb": 57.0, "Te": 35.0}, "method": "One cell of this glass, which learned potentials quenched from the melt and DFT then relaxed. One cell's values scatter about the glass's. The melts were cooled under a load, which was chosen to bring six trial glasses near their measured densities. So fast a quench leaves more disorder than a real glass has, and the composition may really crystallise or unmix. VASP then calculated the cells in r²SCAN+rVV10 at one k-point, without spin. A cell counts as relaxed if no force is over 0.15 eV/Å. A learned potential proposes how the ions follow a strain or a field, and directions in which it slides are pinned. That can leave one cell's modulus a fifth too high. The moduli are Voigt's averages, an upper bound. Neighbours are counted within 0.4 Å of the sum of their covalent radii but not across four-membered rings, and their means are over the atoms. The mean bond length averages each kind of bond's median. The formation energy is from the elements' crystals and molecules, whose runs had their own cutoff and k-meshes, with no correction. The electrons' responses are plain r²SCAN's. The spectrum is of independent electrons on a finer mesh, with the empty bands raised by HSE06's shift. Tauc's line is fitted where α is 100,000 to 400,000 per cm. The index is at 1550 nm, from that spectrum alone. The index leaves out the defects' absorption, below the Tauc gap or under 0.25 eV in r²SCAN. A nearly gapless cell's index can be a fifth from the others'.", "check_against_measurements": {"summary": "Against measurements on chalcogenide films and glasses, this method's mean error, and its root-mean-square error in a change, were: density 3% low and 4% (32 cases, and 1 with no value); Young's modulus 14% low and 20% (32 cases); index 7% high and 11% (18 cases); dielectric constant κ 4% high and 24% (8 cases, and 2 with no value); Tauc gap 22% low and 29% (27 cases). Over amorphous materials of all sorts, they were 1% high and 2% for 50 bond lengths, and 1% high and 13% for 53 coordination numbers. Between like materials the Tauc gap did no better than predicting no change. There were too few cases to judge dielectric constant κ. No formation energy or thermal conductivity was compared.", "properties": {"density": {"bar": "met", "least_change_taken_as_resolved": "10%"}, "Young's modulus": {"bar": "missed, with an error in a change of 20%, against a bar of 13% and 44% for predicting no change", "least_change_taken_as_resolved": "22%"}, "refractive index": {"bar": "missed, with an error in a change of 11%, against a bar of 3.5% and 22% for predicting no change", "least_change_taken_as_resolved": "13%"}, "mean bond length": {"bar": "missed, with an error in a change of 2.7% among films, against a bar of 2% and 22% for predicting no change", "least_change_taken_as_resolved": "4%"}, "mean coordination number": {"bar": "missed, with an error in a change of 13% (15% among films), against a bar of 10% and 69% for predicting no change", "least_change_taken_as_resolved": "17%"}}, "failed": {"Tauc gap, between like materials": "an error in a change of 29%, against a bar of 9% and 24% for predicting no change"}}, "atoms_in_the_cell": {"In": 8, "Sb": 56, "Te": 34}, "density_g_per_cm3": 6.2, "youngs_modulus_gpa": 33.125, "mean_coordination": 3.061, "mean_bond_length_angstrom": 2.933, "formation_energy_ev_per_atom": 0.002, "refractive_index": 6.484, "bulk_modulus_gpa": 21.657, "shear_modulus_gpa": 13.302, "hse06_gap_between_levels_at_gamma_ev": 0.514, "failures": ["It gave no response to a field. Its gap in r²SCAN is under 0.25 eV, which is too narrow for a finite field."], "structure_from_the_learned_potential": {"cubic_cell_side_angstrom": 14.661, "positions_angstrom": {"In": [[9.85, 13.717, 5.83], [4.126, 1.149, 9.656], [5.665, 2.568, 0.226], [5.276, 11.718, 2.898], [10.057, 2.245, 0.28], [7.463, 6.146, 13.59], [8.693, 13.519, 10.749], [4.493, 5.683, 2.175]], "Sb": [[10.526, 2.576, 8.475], [13.685, 12.016, 12.089], [13.591, 8.013, 1.531], [7.865, 2.666, 11.489], [3.411, 12.995, 4.693], [1.378, 9.211, 13.385], [12.258, 10.225, 0.197], [14.525, 11.49, 8.229], [12.673, 4.665, 9.631], [14.049, 12.948, 5.678], [7.988, 8.046, 7.371], [11.539, 11.295, 6.091], [4.406, 12.674, 14.565], [12.88, 3.252, 12.126], [12.068, 6.836, 3.713], [2.175, 6.622, 0.844], [11.692, 10.581, 8.882], [4.896, 9.251, 10.828], [5.392, 12.083, 8.753], [2.689, 2.89, 11.467], [0.368, 14.204, 13.443], [6.449, 10.647, 12.921], [0.755, 5.095, 2.787], [9.673, 4.326, 12.956], [2.853, 13.312, 12.218], [4.335, 1.839, 6.901], [8.961, 9.628, 11.714], [14.404, 2.975, 1.041], [2.918, 14.482, 1.743], [12.548, 13.771, 2.298], [5.507, 8.47, 14.559], [7.439, 13.75, 2.136], [8.657, 4.558, 9.495], [9.285, 7.712, 3.122], [5.287, 9.773, 6.794], [1.599, 10.969, 11.134], [2.377, 8.939, 3.893], [0.461, 6.317, 10.245], [9.21, 9.613, 5.281], [8.36, 11.195, 0.691], [10.798, 6.622, 10.702], [6.747, 9.351, 2.316], [12.462, 6.454, 13.972], [13.113, 8.673, 5.678], [5.14, 7.429, 4.377], [3.662, 5.439, 5.925], [1.105, 6.863, 5.584], [12.215, 2.311, 4.474], [1.725, 0.552, 6.505], [2.658, 10.69, 6.15], [5.584, 13.92, 6.401], [0.016, 2.51, 7.969], [1.207, 8.251, 8.107], [7.679, 2.921, 5.632], [3.221, 10.148, 0.747], [7.691, 6.223, 5.082]], "Te": [[14.468, 10.288, 3.802], [3.019, 3.607, 3.672], [9.988, 0.615, 3.374], [2.836, 2.035, 14.589], [14.631, 1.01, 3.264], [12.844, 13.282, 9.679], [10.213, 4.181, 5.849], [7.672, 0.588, 14.33], [13.932, 4.352, 5.932], [3.218, 7.375, 12.221], [7.535, 11.895, 5.032], [10.087, 12.095, 12.778], [0.161, 1.401, 11.081], [7.056, 4.686, 1.594], [2.266, 13.688, 8.826], [0.28, 5.029, 13.407], [12.984, 8.321, 11.753], [0.036, 11.987, 0.893], [4.011, 7.609, 8.245], [12.464, 0.478, 6.836], [10.73, 11.184, 2.382], [5.473, 4.135, 12.406], [6.975, 7.28, 10.744], [11.918, 0.155, 14.415], [6.413, 4.282, 7.804], [10.848, 7.679, 7.972], [5.97, 14.234, 11.181], [5.232, 1.005, 2.939], [10.529, 1.002, 10.998], [2.216, 4.346, 8.958], [11.794, 4.027, 1.829], [9.604, 8.343, 14.251], [8.265, 0.776, 7.528], [8.23, 11.447, 8.864]]}}, "structure_relaxed_by_dft": {"cubic_cell_side_angstrom": 14.789, "positions_angstrom": {"In": [[10.109, 13.895, 5.944], [4.274, 1.214, 9.897], [5.54, 2.425, 0.314], [5.302, 12.051, 3.146], [9.988, 2.194, 0.38], [7.74, 6.033, 13.641], [8.695, 13.373, 10.764], [4.507, 5.647, 2.251]], "Sb": [[10.645, 2.542, 8.54], [13.99, 11.967, 11.902], [13.63, 8.084, 1.275], [7.898, 2.356, 11.578], [3.257, 13.137, 4.869], [1.44, 9.401, 13.477], [12.447, 10.482, 0.085], [0.467, 11.53, 7.826], [12.772, 4.807, 9.714], [14.377, 13.172, 5.478], [7.917, 7.86, 7.397], [11.903, 11.444, 5.915], [4.475, 12.912, 0.049], [12.973, 3.15, 12.084], [12.153, 6.971, 3.502], [2.25, 6.622, 0.831], [12.468, 10.602, 8.607], [4.943, 9.413, 11.001], [5.19, 12.228, 8.84], [2.749, 2.853, 11.727], [0.13, 14.299, 13.387], [6.506, 10.783, 13.094], [0.627, 5.208, 2.739], [9.733, 4.068, 12.967], [2.828, 13.607, 12.595], [4.561, 1.909, 7.127], [8.936, 9.56, 11.872], [14.368, 3.044, 1.072], [2.939, 14.65, 1.968], [12.66, 13.943, 2.269], [5.584, 8.68, 0.067], [7.56, 13.843, 2.367], [8.787, 4.427, 9.764], [9.359, 8.128, 3.28], [5.075, 9.949, 6.879], [2.032, 11.17, 11.288], [2.287, 8.564, 3.213], [0.396, 6.429, 10.614], [9.401, 9.721, 5.681], [8.475, 11.51, 0.822], [10.789, 6.725, 10.774], [6.81, 9.717, 2.45], [12.317, 6.474, 14.025], [13.33, 8.78, 5.407], [5.176, 7.481, 4.361], [3.67, 5.609, 6.009], [1.09, 6.997, 5.848], [12.281, 2.386, 4.53], [1.87, 0.863, 6.748], [2.514, 10.508, 5.771], [5.58, 14.031, 6.495], [0.255, 2.873, 8.211], [1.152, 8.37, 8.427], [7.695, 3.094, 5.73], [3.289, 10.286, 0.792], [7.766, 6.286, 4.935]], "Te": [[14.741, 10.357, 3.537], [2.888, 3.683, 3.759], [10.158, 0.645, 3.458], [2.626, 1.977, 0.025], [14.706, 1.048, 3.227], [13.122, 13.228, 9.561], [10.297, 4.198, 5.92], [7.623, 0.482, 14.614], [14.215, 4.714, 6.076], [3.249, 7.525, 12.363], [7.846, 12.065, 5.196], [10.27, 12.01, 12.724], [0.059, 1.301, 10.892], [7.051, 4.691, 1.417], [2.309, 14.007, 9.054], [0.081, 4.893, 13.389], [13.016, 8.362, 11.884], [14.752, 12.187, 0.766], [3.951, 7.723, 8.359], [12.779, 0.487, 6.824], [10.907, 11.212, 2.351], [5.438, 3.897, 12.538], [6.838, 7.184, 11.091], [11.933, 0.194, 14.538], [6.601, 4.533, 7.94], [10.676, 7.436, 7.995], [6.016, 14.254, 11.351], [5.129, 1.231, 3.131], [10.52, 0.744, 10.912], [2.378, 4.538, 9.311], [11.682, 4.039, 1.88], [9.611, 8.199, 14.361], [8.397, 0.878, 7.579], [7.966, 11.277, 9.04]]}}, "run_times": ["melt and quench on a learned NEP in LAMMPS, and an anneal on PET-MAD-S 1.6, 6 runs (98 to 102 atoms): 681 to 1,053 s each on 4 vCPUs (Intel Xeon).", "r²SCAN+rVV10 relaxation in VASP, 5 runs (98 to 102 atoms): 1,166 to 2,043 s each on 16 vCPUs (AMD EPYC, Intel Xeon).", "a step, with no result, 3 runs: 60 to 104 s each on 16 vCPUs (AMD EPYC, Intel Xeon).", "r²SCAN+rVV10 elastic constants in VASP, 5 runs (98 to 102 atoms): 1,023 to 1,895 s each on 16 vCPUs (AMD EPYC, Intel Xeon).", "HSE06 levels in VASP, 3 runs (98 to 102 atoms): 182 to 303 s each on 16 vCPUs (AMD EPYC, Intel Xeon).", "r²SCAN optical spectrum in VASP, 3 runs (98 to 102 atoms): 503 to 982 s each on 16 vCPUs (AMD EPYC)."]}